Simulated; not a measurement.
{"formula": "Li5NpS6", "space_group": "C2/m", "property": "Bader charges", "method": {"name": "r²SCAN, with Bader's analysis of the density", "program": "our DFT code", "known_error": "In our tests on over 100 crystals, our DFT code's and VASP's mean charges of an element differed by 0.01 e in the median, and by about 0.3 e at most, in perchlorates, where our DFT code's match a calculation with all the electrons."}, "notes": ["A Bader charge is not an oxidation state: in a salt it's usually smaller, and in an alloy it also counts how the atoms share the space.", "Our own script averages the atoms' charges, and gives any maximum of the density on a bond between two like atoms of a non-metal or metalloid to those atoms.", "The values leave out spin–orbit coupling.", "The remaining notes are on the crystal's structure and ground state.", "A partly filled 5f shell has several states in r²SCAN, and a calculation can end in one that is up to 0.1 eV per atom above the lowest, with another gap and another ranking of the magnetic orders.", "The ground state's moments on neptunium are the spins alone, without the orbital moments that spin–orbit coupling brings. The real moments on neptunium, and their order, may be quite different, or they may vanish."], "caution": "Some of these results are doubtful; see the notes after them.", "structure": {"cell": {"a": 6.43, "b": 11.073, "c": 6.365, "beta": 109.46}, "sites": [["Li", "2a", 0, 0, 0], ["Li", "4g", 0, 0.3354, 0], ["Li", "4h", 0, 0.1674, 0.5], ["Np", "2d", 0, 0.5, 0.5], ["S", "4i", 0.2563, 0, 0.7387], ["S", "8j", 0.2416, 0.3391, 0.7493]], "relaxed_in": "r²SCAN", "starting_structure": "a calculated one from the Alexandria database"}, "values": {"mean_charges_e": null}, "ground_state": {"method": "r²SCAN", "program": "our DFT code", "energy_above_hull_meV_per_atom": 126, "magnetic_order": "antiferromagnetic"}, "notes_on_the_results": {"notes": ["A run for this analysis departs from the ground state's: a moment differs by 1.70 μB. So one of the two isn't converged, or they are in different states. For that reason its figures, which follow, don't count as the crystal's values.", "Bader charges, in e, as each element's mean: Li +0.90, Np +2.02 and S −1.09.", "The atoms' regions have mean volumes, in Å³, of: Li 3.6, Np 16.8 and S 29.8.", "The remaining notes are on the crystal's structure and ground state.", "Only some starts reach its moments, and DFT often gives such a metal moments that the real one lacks, so this one's may not be real.", "In its magnetic order, a distortion strains the crystal by up to 0.2%, which is averaged out in the structure that is given.", "The ground state's Fermi level lies about 0.2 eV below a gap of about 1.2 eV, with 2 holes between them for every 24 atoms. r²SCAN puts the filled 5f levels of neptunium too high and the empty ones too low, which can close a gap."]}, "run_times": {"this_property": ["Our DFT code, r²SCAN single point with Bader charges, 2 runs (24 atoms, 240 k-points, spin-polarised): 6.4 to 7.1 min each on 16 vCPUs (Intel Xeon)."]}}